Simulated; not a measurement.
{"formula": "Y3RuB7", "space_group": "Cmcm", "property": "Mössbauer parameters", "of": {"nucleus": "99Ru"}, "method": {"name": "r²SCAN", "program": "dft", "known_error": "In our tests its isomer shifts missed 11 measured ones by 0.06 mm/s on average, of a range of 1.9."}, "notes": ["The parameters are for atoms at rest. Velocities are for the γ ray of 89.4 keV. The coupling is eQVzz, for the excited level's tabulated quadrupole moment Q of +231 mb (Stone, IAEA, INDC(NDS)-0833, 2021).", "The isomer shift is against Ru metal, from the density at the nucleus by a straight line that is fitted to the measured shifts of 11 sites. Four of those are complex ions, which we calculated in salts of our own choice. We haven't compared this nucleus's calculated couplings with measured ones."], "structure": {"cell": {"a": 3.517, "b": 15.734, "c": 9.334}, "sites": [["Y", "4c", 0, 0.2442, 0.25], ["Y", "8f", 0, 0.1056, 0.5602], ["Ru", "4c", 0, 0.0542, 0.25], ["B", "4c", 0, 0.4578, 0.25], ["B", "8f", 0, 0.2726, 0.5353], ["B", "8f", 0, 0.3689, 0.6514], ["B", "8f", 0, 0.479, 0.5972]], "relaxed_in": "r²SCAN", "starting_structure": "a calculated one from the Alexandria database"}, "values": {"sites": {"Ru": {"isomer_shift_mm_per_s": -0.18, "quadrupole_coupling_mm_per_s": -0.12, "Vzz_1e21_V_per_m2": -1.54, "asymmetry": 0.26, "Vzz_axis": "along b"}}}, "ground_state": {"method": "r²SCAN", "program": "dft", "energy_above_hull_meV_per_atom": 0, "magnetic_order": "none"}, "notes_on_the_results": {"notes": ["By Löwdin's projections, Ru's d orbitals hold 7.03 electrons, and dxy + dx²−y² − (dxz + dyz)/2 − dz² is −0.13, with z along the axis of Vzz. These counts move charge from anions to cations, so they compare only between sites with like neighbours, and to about 0.03 electron. A positive imbalance makes Vzz more positive, but uneven p orbitals, which aren't counted, often outweigh it."]}, "run_times": {"this_property": ["r²SCAN single point with electric field gradients, 2 runs (22 atoms): 10 s (432 k-points) and 19 s (800 k-points) on 16 vCPUs (AMD EPYC).", "r²SCAN single point (22 atoms, 432 k-points): 17 s on 16 vCPUs (AMD EPYC).", "Together these used 12 vCPU-minutes."]}}